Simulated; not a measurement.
{"formula": "Ag2B2SeS3", "space_group": "C2", "property": "relaxed structure and formation energy", "method": {"name": "r²SCAN", "program": "dft", "known_error": "On compounds other than oxides and halides in our tests, it missed measured formation enthalpies by 0.06 eV per atom and volumes by 1.6% on average. Its competing phases and elements may have used any of our builds. Put on one zero, their energies agreed within 0.13 meV per atom in nine of ten, but about one magnetic run in fifty ended in another state."}, "notes": ["The hull is built from a list of measured and predicted phases of these elements, in the same method. Most of those were relaxed by a learned potential and then loosely by DFT, which in a few left the potential's cell as it was.", "In our tests the cohesive energies of 22 transition metals missed by 0.4 eV per atom on average, and a compound carries its elements' errors in proportion.", "A label such as S1 counts that element's sites, in the structure's order.", "Our list of phases has no other structure of this formula, so none was compared.", "r²SCAN puts Cu's and Ag's filled d levels too high, so such a compound's gap is typically 0.6 to 1.1 eV too narrow, and can close."], "structure": {"cell": {"a": 10.075, "b": 5.472, "c": 5.699, "beta": 121.21}, "sites": [["Ag", "4c", 0.1391, 0, 0.8991], ["B", "4c", 0.1289, 0.463, 0.3893], ["Se", "2a", 0, 0.6348, 0], ["S", "2b", 0, 0.296, 0.5], ["S", "4c", 0.2593, 0.2235, 0.3529]], "relaxed_in": "r²SCAN", "before_relaxation": {"source": "a guess, made by putting other elements into a known structure and scaling its cell", "space_group": "C2", "cell": {"a": 11.1, "b": 5.315, "c": 5.354, "beta": 118.14}, "sites": [["Ag", "4c", 0.1295, 0, 0.8701], ["B", "4c", 0.128, 0.4832, 0.3853], ["Se", "2a", 0, 0.7078, 0], ["S", "2b", 0, 0.2733, 0.5], ["S", "4c", 0.2497, 0.237, 0.2884]]}}, "values": {"formation_energy_eV_per_atom": -0.279, "energy_above_hull_meV_per_atom": 83, "cohesive_energy_eV_per_atom": 3.97, "band_gap_eV": 2.17, "gap_is_direct": false, "least_direct_gap_eV": 2.35, "density_g_per_cm3": 5.1, "volume_Å3_per_atom": 16.79, "magnetic_order": "none", "dimensions_of_bonding": 3, "is_polar": true, "nearest_neighbours_Å": {"B–S": 1.93, "B–Se": 2.12, "Ag–S": 2.53}, "neighbours": {"Ag": "3 S (1 at 2.53, 1 at 2.54 and 1 at 2.63 Å), 2 Se at 2.67 and 3.45 Å and 2 Ag at 3.34 Å [1 more Se at 3.90 Å]", "B": "3 S (1 at 1.93 and 2 at 1.94 Å) and 1 Se at 2.12 Å", "Se": "2 B at 2.12 Å (127° apart) and 4 Ag (2 at 2.67 and 2 at 3.45 Å)", "S1": "2 B at 1.94 Å (124° apart) and 2 Ag at 2.54 Å", "S2": "2 B at 1.93 and 1.94 Å (125° apart) and 2 Ag at 2.53 and 2.63 Å"}, "shortest_distances_of_other_pairs_Å": {"Ag–B": 3.44}, "lowest_mixture_of_other_formulas": [{"formula": "B2S3", "space_group": "Cm", "share_of_atoms": 0.625, "formation_energy_eV_per_atom": -0.5, "structure_is_from": "our own calculations"}, {"formula": "Ag2Se", "space_group": "P2_12_12_1", "share_of_atoms": 0.375, "formation_energy_eV_per_atom": -0.132, "structure_is_from": "the Materials Project"}], "energy_above_that_mixture_meV_per_atom": 83}, "notes_on_the_results": {"notes": ["DFT reaches this structure both by itself and after a learned potential has taken the relaxation's first steps. No distortion of lower symmetry was looked for, except any that an order of spins or orbitals brings, so the crystal may be unstable against one.", "Through its 2 Se and 3 S, Ag shares edges with 2 Ag and 1 B, and corners with 5 Ag (Ag–Se/S–Ag 83 to 155°) and 8 B. Through its 1 Se and 3 S, B shares an edge with 1 Ag, and corners with 8 Ag and 4 B (B–S/Se–B 124 to 127°).", "The formation energy is relative to fcc Ag, α-rhombohedral B, trigonal Se and orthorhombic S₈.", "No moments survive from a start with parallel spins.", "The band gap is indirect, from the zone-boundary point k = (1, 0, −0.5) to Γ. The least direct gap lies at Γ. Here k is in the reciprocal axes of the conventional cell."]}, "run_times": {"relaxation_and_ground_state": ["The learned potential PET-MAD, first guess at the structure, which DFT may not use (8 atoms): 13 s on 4 vCPUs (AMD EPYC).", "r²SCAN single point, 3 runs (8 atoms): from 9 s (72 k-points, spin-polarised) to 16 s (300 k-points) on 4 vCPUs (AMD EPYC), summing to 34 s.", "r²SCAN relaxation, 3 runs (8 atoms): from 6 s (48 k-points, 2 steps) to 13 s (48 k-points, 8 steps) on 4 vCPUs (AMD EPYC), summing to 29 s.", "r²SCAN single point with band energies, 2 runs (8 atoms, 72 k-points): 8 s (bands at 10 k-points) and 14 s (bands at 115 k-points) on 4 vCPUs (AMD EPYC).", "Together these used 6.5 vCPU-minutes."]}}